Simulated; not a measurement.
{"formula": "ScVO3", "space_group": "Pnma", "property": "lattice thermal conductivity", "of": {"temperature_K": 600}, "method": {"name": "the phonons' Boltzmann equation with three-phonon, four-phonon and isotope scattering but none by spins, and wave-like tunnelling between branches, on forces from r²SCAN+U", "program": "The DFT code, phono3py 4.13 and FourPhonon 1.3, with our own scripts for the force constants", "known_error": "Our test against measurement left out runs that failed such a check."}, "notes": ["The crystal is taken as perfectly ordered, and any mixing of its elements on one kind of site, as in a solid solution, would usually lower the conductivity, and greatly if their masses differ widely.", "The forces are those of the antiferromagnetic state that was calculated, at 0 K. Heat that the spins carry is left out, and so is their scattering of phonons. That scattering would lower the lattice's part, above all where the spins are disordered. In our test at 300 K, MnF₂, MnO and MnTe, and NiO and Fe₂O₃ with a U, came out at 0.7 to 1.4 times their measured conductivities, but Cr₂O₃ at 3.4 times.", "An element's sites are numbered in the order in which the structure lists them.", "Wavevectors q are in the reciprocal axes of the conventional cell.", "The remaining notes are on the crystal's structure and ground state.", "In our tests on oxides, the gap in r²SCAN with a U missed measured ones by 0.5 eV on average, and was about as often too wide as too narrow.", "r²SCAN+U can choose the wrong magnetic order, or give one to a crystal that really has none."], "caution": "Some of these results are doubtful; see the notes after them.", "values": {"conductivity_W_per_m_K": null}, "structure": {"cell": {"a": 5.336, "b": 7.692, "c": 5.035}, "sites": [["Sc", "4c", 0.0662, 0.25, 0.4787], ["V", "4a", 0, 0, 0], ["O", "4c", 0.43, 0.25, 0.6444], ["O", "8d", 0.1946, 0.5746, 0.6868]], "relaxed_in": "r²SCAN+U (U = 1 eV on V)", "starting_structure": "a calculated one from the Materials Project"}, "ground_state": {"method": "r²SCAN+U", "program": "dft", "energy_above_hull_meV_per_atom": 35, "magnetic_order": "antiferromagnetic"}, "notes_on_the_results": {"notes": ["The conductivity isn't settled, since the fitted force constants miss the cubic forces by 28.1%, where the limit is 25%. That is a failure of the fit, which in a magnet or a metal can come of the electrons changing their state as the atoms move.", "The solution itself came to 3.17 W/(m K), as a mean over directions. That and the figures below may be far off, and count as no values. The force constants were fitted to the forces in 70 randomly displaced supercells, with Born charges found by perturbation theory with PBEsol+U, on the crystal as relaxed in that, with a U of 2.4 eV on V.", "By direction, the solution came to 3.66 W/(m K) along a, 2.83 along b and 3.01 along c.", "The heat capacity is 3.72 MJ/(m³ K). In displacements as large as classical thermal motion's, the cubic forces are 21% of the harmonic ones. The strongest bonds set that figure, which says little of a loosely held atom. Over all the modes, most of which carry little heat, the phonons' widths are on average 5.3% of their frequencies. Four-phonon collisions make 13% of the scattering of those that carry the heat.", "Half of the heat is carried by phonons below 103 cm⁻¹, and nine tenths below 380, in a spectrum that reaches 711. Half is carried by free paths of over 5.4 nm, in modes that hold 0.66% of the heat capacity. Half is carried by phonons that are faster than 3.7 km/s, and half by those that live longer than 1.3 ps. These medians follow whichever modes still carry the heat, so more scattering can raise them.", "By frequency, in steps of 50 cm⁻¹ from zero, the shares of the heat are 14, 33, 18, 6, 6, 6, 4, 3, 3 and 2%, with 4% above 500. By branch, counted from the lowest at each wavevector, the first 6 carry 16, 18, 26, 4, 2 and 1%, and the other 54 together 33%.", "These are the 8 modes with the largest shares of the heat on this mesh of 315 wavevectors, each with its number of equivalent wavevectors, its frequency, speed and lifetime, and their joint share: branch 3 at q = (1/7, 0, 0), ×2, 89 cm⁻¹, 9.7 km/s, 6.7 ps, 7.6%; branch 1 at q = (0, 1/5, 0), ×2, 34 cm⁻¹, 3.9 km/s, 26 ps, 4.6%; branch 3 at q = (1/7, 1/5, 0), ×4, 104 cm⁻¹, 7.8 km/s, 3.7 ps, 4.5%; branch 3 at q = (0, 1/5, 1/9), ×4, 87 cm⁻¹, 7.3 km/s, 3.5 ps, 3.6%; branch 2 at q = (1/7, 1/5, 1/9), ×8, 67 cm⁻¹, 4.3 km/s, 5.1 ps, 3.2%; branch 3 at q = (0, 1/5, 0), ×2, 58 cm⁻¹, 6.4 km/s, 5.4 ps, 2.6%; branch 2 at q = (1/7, 0, 1/9), ×4, 56 cm⁻¹, 4.8 km/s, 5.5 ps, 2.5%; branch 3 at q = (0, 0, 1/9), ×2, 62 cm⁻¹, 8.3 km/s, 3.9 ps, 2.5%. The modes nearest Γ also stand for the longer waves that the mesh misses, so their shares, and those of the lowest frequencies, depend on the mesh.", "It would be 11% higher without four-phonon scattering, the same with one isotope of each element, and the same by relaxation times, which treat every collision as resisting the flow. Tunnelling between modes gives 33% of it, or 1.0 W/(m K), which is left out of the shares of the heat above. Our own correction for the longest sound waves, which phono3py's mesh samples poorly, gives 11% of the conductivity. In grains of 100 nm, whose walls scatter every phonon, it is 2.83 W/(m K), or 89% as much. Of the heat in those grains, tunnelling aside, half is carried below 114 cm⁻¹ and nine tenths below 403, and the lowest three branches carry 54%. With the bulk crystal's tunnelling, the conductivity within such a grain is 3.21 W/(m K) along a, 2.48 along b and 2.80 along c. Tunnelling isn't calculated again for the mean values without four-phonon scattering, with one isotope of each element and in grains, but is held at 1.0 W/(m K).", "By the fitted force constants, the lowest optical mode at Γ is 112 cm⁻¹, with 51% of its kinetic energy on O (49% on O2), 28% on V and 21% on Sc; and the lowest mode of the waves that double the cell, at q = (0, 1/2, 0), is 82 cm⁻¹, moving the atoms mostly along c, with 38% of its kinetic energy on O (28% on O2), 34% on V and 28% on Sc.", "At 600 K its phonons are strongly damped. Heat then also shifts their frequencies, which is left out, and can change the value by a third or more.", "A separate calculation of its harmonic spectrum, by frozen waves, found no imaginary mode at its own wavevectors."]}, "run_times": {"this_property": ["Drawing of randomly displaced supercells: 3 s on 4 vCPUs (AMD EPYC).", "r²SCAN+U single point, 74 runs (spin-polarised): from 54 s (60 atoms, 12 k-points) to 9.5 min (100 atoms, 2×2×2 k-mesh) on 16 vCPUs (AMD EPYC), summing to 3.2 h.", "PBEsol+U single point, 4 runs (20 atoms, spin-polarised): from 9 s (24 k-points, light settings) to 26 s (54 k-points) on 4 vCPUs (AMD EPYC), summing to 66 s.", "PBEsol+U single point (20 atoms, 200 k-points, spin-polarised): 23 s on 16 vCPUs (AMD EPYC).", "PBEsol+U search for the lowest filling of the orbitals, 2 runs (20 atoms, 18 k-points, spin-polarised, light settings): 6 to 56 s each on 4 vCPUs (AMD EPYC).", "PBEsol+U relaxation (20 atoms, 54 k-points, spin-polarised, 6 steps): 17 s on 16 vCPUs (AMD EPYC).", "PBEsol+U single point with band energies, 3 runs (20 atoms, 200 k-points, spin-polarised): from 14 s (bands at 31 k-points) to 28 s (bands at 99 k-points) on 16 vCPUs (AMD EPYC), summing to 57 s.", "PBEsol+U DFPT permittivity and Born charges with their ground state (20 atoms, 96 k-points, 192-point k-mesh for the field's response in a reduced basis, spin-polarised): 6.3 min on 16 vCPUs (AMD EPYC).", "phono3py and FourPhonon, phonon Boltzmann transport with three-phonon scattering and randomly sampled four-phonon processes, after a fit of force constants to given forces (20 atoms, 315 three-phonon q-points): 5.5 min on 16 vCPUs (AMD EPYC).", "Together these used 56 vCPU-hours."]}}